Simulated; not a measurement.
{"formula": "Cd2Sb2O7", "space_group": "Imma", "property": "spin–orbit splittings at the band edges", "method": {"name": "r²SCAN with spin–orbit coupling", "program": "dft", "known_error": "In our tests on 11 semiconductors with no atom heavier than tellurium, r²SCAN's split-off energies were typically 5% under the measured ones (in Carrier and Wei, arXiv:cond-mat/0403409), while its gaps are usually too narrow, and its spin splittings have had only one test against measurement (Sakano et al., arXiv:1205.3005)."}, "notes": ["The bands, and so the gap, were made self-consistent with spin–orbit coupling, with no atom moved.", "The crystal has an inversion, which with time reversal keeps every level twofold, so no band's spins are split.", "The remaining notes are on the crystal's structure and ground state.", "A real form can lie above another if it is made at high pressure or temperature. DFT can also misrank two forms, as r²SCAN puts rutile above anatase, and hcp Co above bcc.", "The gap of an oxide of Zn, Cd, In or tetravalent Sn in r²SCAN is often half the real one."], "values": {"r²SCAN_gap_without_the_coupling_eV": 1.51, "r²SCAN_gap_with_the_coupling_eV": 1.51, "valence_top_at": "Γ", "conduction_bottom_at": "Γ", "valence_spin_splitting_meV": 0, "valence_spin_splitting_coefficient_α_eV_Å": 0, "conduction_spin_splitting_meV": 0, "conduction_spin_splitting_coefficient_α_eV_Å": 0}, "structure": {"cell": {"a": 7.244, "b": 10.228, "c": 7.388}, "sites": [["Cd", "4a", 0, 0, 0], ["Cd", "4c", 0.25, 0.25, 0.25], ["Sb", "4b", 0, 0, 0.5], ["Sb", "4d", 0.25, 0.25, 0.75], ["O", "4e", 0, 0.25, 0.8468], ["O", "8h", 0, 0.0968, 0.2633], ["O", "16j", 0.2065, 0.1177, 0.5634]], "relaxed_in": "r²SCAN", "starting_structure": "a calculated one from the Materials Project"}, "ground_state": {"method": "r²SCAN", "program": "dft", "energy_above_hull_meV_per_atom": 12, "magnetic_order": "none"}, "notes_on_the_results": {"notes": ["Without the coupling, neither edge is a threefold level that lies clear of the other bands, so no split-off energy is given.", "The remaining notes are on the crystal's structure and ground state.", "The crystal lies 12 meV per atom above another structure of this formula, one from the Materials Project in space group Fd-3m."]}, "run_times": {"this_property": ["r²SCAN+SOC single point with band energies (22 atoms, 45 k-points, with a search for the band edges over many further k-points): 20 s on 16 vCPUs (AMD EPYC)."]}}